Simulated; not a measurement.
{"material": "amorphous Zn₆₀In₄₀ oxide", "family": "amorphous oxide semiconductors", "design": {"base": "Zn", "second": "In", "second_percent": 40, "third": null, "third_percent": 0, "fourth": null, "fourth_percent": 0}, "nominal_atomic_percent": {"In": 18.18, "O": 54.55, "Zn": 27.27}, "method": "One cell of this glass, which learned potentials quenched from the melt and DFT then relaxed. One cell's values scatter about the glass's. Springs kept the hot anions from pairing. So fast a quench leaves more disorder than a real glass has, and the composition may really crystallise or unmix. VASP then calculated the cells in r²SCAN+rVV10 at one k-point, without spin. A cell counts as relaxed if no force is over 0.15 eV/Å. A learned potential proposes how the ions follow a strain or a field, and directions in which it slides are pinned. That can leave one cell's modulus a fifth too high. The moduli are Voigt's averages, an upper bound. Neighbours are counted within 1.32 times the cation's usual distance to its three nearest anions, and their means are over the cations. The mean bond length averages each kind of bond's median. The formation energy is from the elements' crystals and molecules, whose runs had their own cutoff and k-meshes, with no correction. The electrons' responses are plain r²SCAN's. The spectrum is of independent electrons on a finer mesh, with the empty bands raised by HSE06's shift. Tauc's line is fitted where α is 30,000 to 200,000 per cm, and no gap is given where it ends well below the cells' lowest transitions. The index is at 633 nm, from ε∞ in a finite field, with that spectrum's dispersion.", "check_against_measurements": {"summary": "Against measurements on dense films and bulk glasses of oxides and oxynitrides, this method's mean error, and its root-mean-square error in a change, were: density 1% low and 5% (45 cases); Young's modulus 18% low and 21% (29 cases); index 1% high and 3% (34 cases); dielectric constant κ 3% low and 37% (76 cases); Tauc gap 13% low and 23% (31 cases, and 1 with no value). Over amorphous materials of all sorts, they were 1% high and 2% for 50 bond lengths, and 1% high and 13% for 53 coordination numbers. No formation energy or thermal conductivity was compared.", "properties": {"density": {"bar": "met", "least_change_taken_as_resolved": "12%"}, "Young's modulus": {"bar": "missed, with an error in a change of 21% (23% among films), against a bar of 11% and 64% for predicting no change", "least_change_taken_as_resolved": "26%"}, "refractive index": {"bar": "missed, with an error in a change of 4.1% among films, against a bar of 3.5% and 19% for predicting no change", "least_change_taken_as_resolved": "7%"}, "dielectric constant κ": {"bar": "missed, with an error in a change of 37% (45% among films), against a bar of 15% and 90% for predicting no change", "least_change_taken_as_resolved": "57%"}, "mean bond length": {"bar": "missed, with an error in a change of 2.7% among films, against a bar of 2% and 22% for predicting no change", "least_change_taken_as_resolved": "4%"}, "mean coordination number": {"bar": "missed, with an error in a change of 13% (15% among films), against a bar of 10% and 69% for predicting no change", "least_change_taken_as_resolved": "17%"}}}, "atoms_in_the_cell": {"In": 18, "O": 54, "Zn": 27}, "density_g_per_cm3": 6.074, "youngs_modulus_gpa": 97.832, "mean_coordination": 4.556, "mean_bond_length_angstrom": 2.052, "formation_energy_ev_per_atom": -1.624, "bulk_modulus_gpa": 103.269, "shear_modulus_gpa": 36.447, "failures": [], "structure_from_the_learned_potential": {"cubic_cell_side_angstrom": 10.898, "positions_angstrom": {"In": [[6.483, 1.773, 1.119], [0.852, 2.331, 9.32], [9.185, 9.93, 5.139], [5.91, 6.206, 4.174], [3.928, 4.217, 2.043], [1.855, 7.714, 8.822], [2.582, 7.451, 1.605], [3.997, 7.227, 6.548], [2.997, 10.708, 0.289], [5.883, 1.015, 5.298], [9.168, 6.103, 4.825], [8.656, 5.137, 1.256], [9.181, 2.364, 7.156], [6.556, 4.14, 6.765], [3.051, 10.681, 7.788], [7.847, 7.968, 10.046], [9.649, 5.253, 8.804], [1.009, 1.245, 5.09]], "O": [[5.653, 8.46, 7.496], [2.741, 1.253, 9.601], [0.184, 1.574, 3.051], [10.178, 5.154, 10.749], [5.186, 3.69, 8.384], [5.034, 0.316, 0.646], [0.234, 9.059, 8.906], [6.807, 5.506, 2.435], [7.7, 4.526, 4.999], [1.07, 10.152, 0.871], [2.319, 4.016, 9.813], [7.354, 5.683, 10.551], [5.238, 3.497, 0.49], [9.841, 1.252, 8.858], [6.761, 8.886, 2.527], [7.046, 2.089, 6.651], [8.455, 7.015, 8.246], [5.978, 2.075, 3.341], [1.747, 4.63, 1.998], [2.787, 2.241, 4.667], [3.248, 9.398, 9.457], [7.119, 10.247, 5.477], [10.271, 7.925, 5.458], [2.849, 5.156, 6.588], [4.528, 4.6, 3.979], [2.394, 8.607, 6.747], [4.886, 0.547, 7.224], [0.184, 2.432, 0.369], [6.963, 2.03, 9.875], [0.34, 6.415, 7.966], [8.146, 4.035, 8.111], [9.763, 9.643, 3.159], [3.699, 6.722, 8.658], [4.511, 7.86, 4.538], [8.308, 0.548, 1.018], [3.56, 9.234, 1.855], [1.357, 7.169, 10.87], [5.895, 8.042, 10.835], [7.434, 9.912, 9.359], [4.083, 6.132, 1.319], [7.52, 7.428, 5.016], [4.636, 10.751, 4.135], [3.152, 2.167, 1.661], [10.877, 3.596, 7.809], [8.201, 3.158, 1.803], [1.576, 10.186, 4.286], [0.012, 4.944, 5.066], [9.884, 1.081, 5.643], [5.645, 5.914, 6.343], [1.327, 0.72, 7.183], [9.264, 8.306, 0.689], [9.762, 6.053, 2.781], [1.272, 7.437, 3.25], [9.105, 9.704, 7.179]], "Zn": [[1.199, 8.416, 5.123], [8.351, 0.594, 9.925], [6.614, 4.007, 9.833], [5.788, 1.689, 8.425], [3.972, 1.412, 3.226], [3.547, 4.784, 8.47], [6.123, 9.083, 4.293], [5.904, 6.33, 0.876], [3.692, 2.692, 10.514], [10.052, 7.989, 7.471], [0.055, 8.849, 10.808], [10.278, 7.878, 2.522], [9.667, 1.863, 1.555], [3.339, 9.401, 3.829], [0.921, 4.996, 6.736], [1.298, 2.671, 1.915], [7.067, 9.9, 7.478], [0.544, 10.597, 2.62], [4.855, 8.265, 9.27], [7.05, 7.232, 6.914], [8.293, 9.718, 1.822], [1.179, 5.12, 0.099], [5.482, 9.461, 1.279], [3.257, 3.943, 5.233], [7.15, 3.623, 3.402], [0.761, 5.454, 3.404], [10.652, 10.662, 7.9]]}}, "structure_relaxed_by_dft": {"cubic_cell_side_angstrom": 10.868, "positions_angstrom": {"In": [[6.47, 1.769, 1.105], [0.847, 2.322, 9.285], [9.152, 9.89, 5.116], [5.905, 6.22, 4.142], [3.919, 4.198, 2.032], [1.852, 7.707, 8.817], [2.582, 7.453, 1.602], [3.984, 7.205, 6.536], [2.984, 10.717, 0.309], [5.854, 1.025, 5.285], [9.149, 6.068, 4.824], [8.631, 5.136, 1.256], [9.15, 2.367, 7.125], [6.522, 4.132, 6.738], [3.043, 10.658, 7.778], [7.827, 7.941, 10.007], [9.633, 5.237, 8.785], [1.008, 1.265, 5.085]], "O": [[5.631, 8.454, 7.459], [2.737, 1.251, 9.562], [0.18, 1.592, 3.064], [10.155, 5.112, 10.731], [5.168, 3.672, 8.366], [5.039, 0.312, 0.62], [0.23, 9.05, 8.886], [6.792, 5.498, 2.413], [7.683, 4.509, 4.984], [1.065, 10.125, 0.881], [2.303, 3.999, 9.787], [7.35, 5.678, 10.5], [5.229, 3.495, 0.49], [9.814, 1.257, 8.823], [6.716, 8.793, 2.536], [7.019, 2.088, 6.636], [8.441, 6.988, 8.214], [5.951, 2.054, 3.323], [1.759, 4.601, 1.998], [2.796, 2.243, 4.654], [3.228, 9.378, 9.452], [7.1, 10.24, 5.445], [10.233, 7.884, 5.44], [2.858, 5.169, 6.569], [4.547, 4.587, 3.957], [2.384, 8.59, 6.738], [4.88, 0.533, 7.205], [0.173, 2.365, 0.359], [6.966, 2.021, 9.85], [0.356, 6.403, 7.962], [8.124, 4.041, 8.071], [9.724, 9.609, 3.146], [3.694, 6.712, 8.649], [4.468, 7.828, 4.517], [8.274, 0.525, 1.04], [3.551, 9.235, 1.854], [1.34, 7.16, 10.854], [5.884, 8.025, 10.802], [7.426, 9.884, 9.339], [4.057, 6.113, 1.302], [7.514, 7.42, 4.989], [4.609, 10.714, 4.141], [3.139, 2.118, 1.623], [10.848, 3.59, 7.785], [8.164, 3.149, 1.783], [1.548, 10.163, 4.295], [0.017, 4.896, 5.06], [9.855, 1.071, 5.63], [5.636, 5.908, 6.312], [1.331, 0.752, 7.171], [9.228, 8.254, 0.698], [9.748, 6.018, 2.784], [1.287, 7.414, 3.255], [9.074, 9.678, 7.151]], "Zn": [[1.19, 8.383, 5.129], [8.365, 0.583, 9.916], [6.632, 3.993, 9.793], [5.785, 1.67, 8.409], [3.957, 1.395, 3.199], [3.54, 4.778, 8.465], [6.068, 9.082, 4.293], [5.875, 6.302, 0.845], [3.707, 2.69, 10.449], [10.031, 7.97, 7.452], [0.032, 8.845, 10.785], [10.266, 7.844, 2.521], [9.628, 1.852, 1.579], [3.298, 9.371, 3.831], [0.935, 4.984, 6.725], [1.291, 2.652, 1.887], [7.041, 9.894, 7.454], [0.526, 10.579, 2.622], [4.847, 8.264, 9.243], [7.039, 7.225, 6.887], [8.241, 9.657, 1.832], [1.186, 5.121, 0.106], [5.47, 9.433, 1.274], [3.273, 3.948, 5.22], [7.106, 3.621, 3.385], [0.777, 5.423, 3.405], [10.622, 10.638, 7.852]]}}, "run_times": ["melt and quench on the learned potential PET-MAD-S 1.6, 6 runs (99 atoms): 2,056 to 3,878 s each on 16 vCPUs (AMD EPYC, Intel Xeon).", "r²SCAN+rVV10 relaxation in VASP, 6 runs (99 atoms): 710 to 2,704 s each on 16 vCPUs (AMD EPYC, Intel Xeon).", "r²SCAN response to a field in VASP, 4 runs (99 atoms): 1,694 to 2,965 s each on 16 vCPUs (AMD EPYC, Intel Xeon).", "r²SCAN+rVV10 force constants in VASP, 4 runs (99 atoms): 1,509 to 2,227 s each on 16 vCPUs (AMD EPYC, Intel Xeon).", "r²SCAN+rVV10 elastic constants in VASP, 6 runs (99 atoms): 1,899 to 3,127 s each on 16 vCPUs (AMD EPYC, Intel Xeon).", "HSE06 levels in VASP, 4 runs (99 atoms): 244 to 322 s each on 16 vCPUs (AMD EPYC, Intel Xeon).", "r²SCAN optical spectrum in VASP, 4 runs (99 atoms): 1,388 to 2,127 s each on 16 vCPUs (AMD EPYC, Intel Xeon).", "r²SCAN response to a field in VASP (again, by damped steps, as the Born charges had missed their sum rule) (99 atoms): 6,464 s on 16 vCPUs (AMD EPYC)."]}